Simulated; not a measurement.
{"formula": "BiOBr", "space_group": "P4/nmm", "property": "relaxed structure and formation energy", "method": {"name": "r²SCAN+rVV10", "program": "dft", "known_error": "On layered crystals in our tests, it missed measured formation enthalpies by 0.08 eV per atom and volumes by 1.9% on average. Its competing phases and elements may have used any of our builds. Put on one zero, their energies agreed within 0.13 meV per atom in nine of ten, but about one magnetic run in fifty ended in another state."}, "notes": ["A learned potential took the relaxation's first steps, and DFT finished it. No distortion of lower symmetry was looked for, except any that an order of spins or orbitals brings, so the crystal may be unstable against one.", "The values with spin–orbit coupling rest on a further run, with no atom moved. All the others leave it out. In our tests on four compounds of Pb, formation energies lay 0.12 eV per atom below measured enthalpies on average without the coupling, and 0.03 below with it.", "The hull is built from a list of measured and predicted phases of these elements, in the same method. Most of those were relaxed by a learned potential and then loosely by DFT, which in a few left the potential's cell as it was.", "Without spin–orbit coupling, which lowers free atoms of Tl, Pb, Bi and Po, the cohesive energy is too high.", "The formation energy is relative to rhombohedral Bi, O₂ molecules and solid Br₂.", "Our list of phases has no other structure of this formula, so none was compared.", "Without spin–orbit coupling, a wide gap in r²SCAN+rVV10 of an oxide of Bi is typically within about 10% of the measured edge of absorption.", "With spin–orbit coupling a gap in r²SCAN+rVV10 is usually too narrow, so it needn't be nearer the real one than the gap without."], "structure": {"origin_choice": 2, "cell": {"a": 3.919, "c": 8.161}, "sites": [["Bi", "2c", 0.25, 0.25, 0.1525], ["O", "2a", 0.75, 0.25, 0], ["Br", "2c", 0.25, 0.25, 0.6576]], "relaxed_in": "r²SCAN+rVV10", "before_relaxation": {"source": "a measured one from the Crystallography Open Database", "space_group": "P4/nmm", "origin_choice": 2, "cell": {"a": 3.916, "c": 8.077}, "sites": [["Bi", "2c", 0.25, 0.25, 0.154], ["O", "2a", 0.75, 0.25, 0], ["Br", "2c", 0.25, 0.25, 0.653]]}}, "values": {"formation_energy_eV_per_atom": -1.293, "energy_above_hull_meV_per_atom": 0, "cohesive_energy_eV_per_atom": 3.59, "band_gap_eV": 2.51, "gap_is_direct": false, "least_direct_gap_eV": 2.74, "density_g_per_cm3": 8.08, "volume_Å3_per_atom": 20.89, "magnetic_order": "none", "formation_energy_with_spin_orbit_eV_per_atom": -1.137, "band_gap_with_spin_orbit_eV": 2.17, "least_direct_gap_with_spin_orbit_eV": 2.34, "dimensions_of_bonding": 2, "is_polar": false, "nearest_neighbours_Å": {"Bi–O": 2.32, "Bi–Br": 3.18}, "neighbours": {"Bi": "4 O at 2.32 Å and 4 Br at 3.18 Å [BiO₄Br₄ square antiprism]", "O": "4 Bi at 2.32 Å", "Br": "4 Bi at 3.18 Å"}, "shortest_distances_of_other_pairs_Å": {"Bi–Bi": 3.72}, "lowest_mixture_of_other_formulas": [{"formula": "Bi4O5Br2", "space_group": "P2_1", "share_of_atoms": 0.733, "formation_energy_eV_per_atom": -1.345, "structure_is_from": "the Materials Project"}, {"formula": "BiBr3", "space_group": "C2/m", "share_of_atoms": 0.267, "formation_energy_eV_per_atom": -0.814, "structure_is_from": "the Materials Project"}], "energy_above_that_mixture_meV_per_atom": -90}, "measured": ["Measured at an unlisted temperature: a = 3.916 Å and c = 8.077 Å (Wyckoff, Crystal Structures, volume 1, 1963; COD 9009161). The relaxed volume is 1.2% larger. In the measured cell, the relaxed fractional coordinates put every atom within 0.04 Å of its measured place.", "The measured band gap is 2.92 eV, at an unstated temperature, taken here to be of the form with space group P4/nmm (quoted by Shi et al., Physical Review B, 2016).", "The measured optical gap is 2.83 eV, from a Tauc plot for an indirect gap, at an unstated temperature, by diffuse reflectance, on nanoparticles of about 221 nm, taken here to be of the form with space group P4/nmm (Sabuj et al., 2026).", "The measured Debye temperature is 168 K, from the low-temperature heat capacity, on a single crystal (Bunda et al., Acta Physica Polonica A, 2010).", "A measured gap includes the effects of vibrations and of spin–orbit coupling, which usually narrow it, and an optical one is lower again by the exciton's binding. Where the gap is indirect, a value that isn't said to be direct or indirect may be the lowest direct gap.", "Measured: band gap 2.7 eV (matlockite, approximate value).", "Measured: density 8.08 g/cm³ (288 K).", "Measured: density 8.082 g/cm³ (tetragonal, 288 K).", "Measured: formation enthalpy -297 kJ/mol.", "Measured: optical gap 2.64 eV (tetragonal matlockite).", "Measured: optical gap 2.64 eV (powder, indirect, diffuse reflectance Tauc plot).", "Measured: smallest direct gap 3.0 eV (293 K, optical absorption).", "Measured: volume 20.64 Å³/atom (diffraction)."], "notes_on_the_results": {"notes": ["Through its 4 O and 4 Br, Bi shares faces with 4 Bi, edges with 4 Bi, and corners with 4 Bi.", "The strongest bonds, judged by their lengths, form layers, and the shortest contact between those is Br–Br at 3.78 Å.", "No moments survive from a start with parallel spins.", "The band gap is indirect, from a point near k = (0.4, 0, 0.5) to Z. The least direct gap lies at Z. Here k is in the reciprocal axes of the conventional cell."]}, "run_times": {"relaxation_and_ground_state": ["r²SCAN+rVV10 single point, 2 runs (6 atoms): 3 s (75 k-points) and 6 s (64 k-points, spin-polarised) on 4 vCPUs (AMD EPYC).", "r²SCAN+rVV10 relaxation, 2 runs (6 atoms): 7 s (294 k-points, 3 steps) and 8 s (64 k-points, 7 steps) on 4 vCPUs (AMD EPYC).", "r²SCAN+rVV10 single point with band energies, 2 runs (6 atoms, 64 k-points): 5 s (bands at 71 k-points) and 5 s (bands at 17 k-points) on 4 vCPUs.", "r²SCAN+rVV10+SOC single point with band energies (6 atoms, 75 k-points, bands at 13 k-points): 6 s on 4 vCPUs (AMD EPYC).", "r²SCAN+rVV10+SOC single point with band energies (6 atoms, 75 k-points, with a search for the band edges over many further k-points): 7 s on 16 vCPUs (AMD EPYC).", "Together these used 4.5 vCPU-minutes."]}}